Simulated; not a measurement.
{"step": "CH3C* → CH3* + C*", "face": "Ni(111)", "about": "Part of a network of reactions for the thermal atomic layer deposition of Ni on itself. The slab was cut from the crystal at rev-vdW-DF2's lattice (a = 3.497 Å), and is 6.1 Å thick, with its lowest 50% of atoms held. It's a magnet in rev-vdW-DF2, with up to 0.7 μB on an atom, and the learned potentials that proposed its structures take no spin. In rev-vdW-DF2's tests of this slab with Cl, CO and an adatom, a finer k-mesh than the energies' moved an energy of adsorption by up to 0.01 eV (0.8%), a wider cell (where the site was the same) by 0.007 eV (0.4%), and more held layers by 0.01 eV (0.6%), where the percentages are of those energies' mean size. r²SCAN+rVV10 makes the clean slab a stronger magnet than rev-vdW-DF2 does (0.81 μB an atom against 0.65), and can stand apart on it: counted from CH₄ and H₂, it puts a C atom 0.48 eV higher, against at most 0.13 on the pure metals without spin.", "method": "Plane-wave PAW DFT in our DFT code. rev-vdW-DF2 made the structures and vibrations, from starts that learned potentials proposed, and r²SCAN+rVV10, optB88-vdW and RPBE are single points on those structures. optB88-vdW is close kin to rev-vdW-DF2, so their agreement shows little, and RPBE has no dispersion, so it binds large fragments too weakly. A star marks what is adsorbed. Each fragment is alone in its cell on a clean face, where a film that grows is crowded and rough. Energies are electronic, with no zero-point energy unless they say so. The slab is Ni64, with its lowest 32 atoms held, in a cell of 0.85 nm² by 22.5 Å, with a dipole correction. Its k-mesh is 2×2 shifted for structures and 3×3 shifted for energies, which are extrapolated from a Gaussian smearing of 0.2 eV. Each energy had a search for lower electronic states. rev-vdW-DF2's also tested for a magnet, and the other methods have spin only where it found one. Wavenumbers are with the slab held still, so by the reduced mass the stretch of a bond to one of its atoms is too low, by up to about half where that atom is much the lighter. Reactants and products are each at their lowest found, and apart, from runs that aren't among those timed here. Atoms count as bonded within 1.22 times the sum of their covalent radii plus 0.1 Å, and hollows of different stacking aren't told apart.", "search": "The learned potential PET-MAD began 18 scans and 40 guesses with the bonds half made, and refined the lowest, which it also tried at 24 other places. Another learned potential climbed from 32 copies of the lowest tops. DFT tried 2 of the lowest paths, and a lower one may exist. Moves between sites and conformers are taken to be faster than the step. One calculator jumped between all these structures, which is the likely cause of any warning on its trajectory's energy.", "known_errors": ["Against 15 barriers of small molecules on Ru, Rh, Ir and NiAl, derived from measurements (three are those of functionals that match molecular beams, one of them RPBE), the mean absolute error was 0.41 eV (46% of the mean size) in rev-vdW-DF2, 0.50 (55%) in r²SCAN+rVV10, 0.35 (39%) in optB88-vdW and 0.16 (18%) in RPBE. On average rev-vdW-DF2 put the 7 from the gas 0.56 eV (77%) too low, the 5 splittings on the surface 0.29 eV (31%) too low and the 3 recombinations 0.28 eV (22%) too high. In rev-vdW-DF2, 29 differences between them of over 0.2 eV (0.87 on average) were 58% off, and 86% had the right sign. So rev-vdW-DF2 missed our pass mark (0.2 eV and 25%, with differences under 50% off and 85% right in sign). RPBE met it. Trends between faces are barely tested. No measured case had a halogen, a precursor or a large ligand, or was on Mo or a silicide.", "A random 162 steps were searched again on PET-MAD alone, about three times as hard and from another seed. In rev-vdW-DF2 its top was over 0.1 eV lower (about 14% of a typical barrier) in 24, and that much higher in 11. Only 10 of the lower ones were converged saddles that lead to the products, and those were at most 0.5 eV lower.", "As a test of the program alone, VASP made r²SCAN+rVV10 single points on the same structures for 1099 steps of smaller fragments without spin. Its barriers differed from our DFT code's by a mean 0.004 eV (0.6% of their mean size), and by at most 0.03."], "outcome": "The top is a saddle that was converged on DFT's forces, with a negative curvature along its mode. DFT relaxations from its two sides gave the structures before and after it. Those could stop at 0.05 eV/Å, so either may be a shelf and no true minimum.", "top_above_the_reactants_eV": {"rev-vdW-DF2": 1.95, "r²SCAN+rVV10": 1.93, "optB88-vdW": 1.96, "RPBE": 2.12, "range": "0.19 eV, 10% of their mean size (0.03 eV without RPBE)"}, "reaction_energy_eV": {"rev-vdW-DF2": 1.0, "r²SCAN+rVV10": 0.86, "optB88-vdW": 1.08, "RPBE": 1.31, "range": "0.45 eV, 42% of their mean size (0.22 eV without RPBE)", "signs": "agree"}, "rates": {"about": "By transition-state theory, at kT/h over the highest in free energy of the top and the two sides, with no tunnelling, diffusion or count of equivalent paths. Where two fragments meet, a constant is per site, and is to be multiplied by both coverages. The adsorbate's atoms vibrate harmonically on a rigid slab, with imaginary modes and those under 50 cm⁻¹ raised to that, which understates the entropy of what is loosely bound.", "°C": [200, 300, 400], "forward": {"rev-vdW-DF2_zero_point_change_to_the_top_eV": -0.07, "rev-vdW-DF2_prefactor_over_the_top_at_300_°C_per_s": "9.7e+12", "log10_rate_constant_per_s": {"rev-vdW-DF2": [-7.1, -3.5, -1.0], "r²SCAN+rVV10": [-6.8, -3.3, -0.8], "optB88-vdW": [-7.2, -3.7, -1.1], "RPBE": [-8.9, -5.0, -2.3], "range": [2.1, 1.7, 1.5], "range_without_RPBE": [0.4, 0.4, 0.3]}}, "backward": {"rev-vdW-DF2_zero_point_change_to_the_top_eV": 0.03, "rev-vdW-DF2_prefactor_over_the_top_at_300_°C_per_s": "4.2e+13", "log10_rate_constant_per_s": {"rev-vdW-DF2": [3.1, 5.0, 6.3], "r²SCAN+rVV10": [1.8, 3.9, 5.4], "optB88-vdW": [3.8, 5.5, 6.8], "RPBE": [4.6, 6.2, 7.4], "range": [2.8, 2.3, 2.0], "range_without_RPBE": [2.0, 1.6, 1.4]}}}, "in_rev-vdW-DF2": {"apart": {"CH3C*": "C to 3 Ni", "CH3*": "C to 3 Ni", "C*": "C to 3 Ni"}, "along_the_path": {"before": {"eV_against_the_top_on_the_structures_mesh": -1.92, "parting_C1–C2_Å": 1.49, "bonded": "C to 3 Ni"}, "top": {"eV_against_the_top_on_the_structures_mesh": 0.0, "parting_C1–C2_Å": 2.13, "bonded": "C to 3 Ni; C to 1 Ni"}, "after": {"eV_against_the_top_on_the_structures_mesh": -0.8, "parting_C1–C2_Å": 3.29, "bonded": "C to 3 Ni (×2)"}}, "at_the_top": {"bonds_to_the_slab_Å": {"C1–Ni(s)": [1.76, 1.76, 1.77], "C2–Ni(s)": [2.09]}, "own_bonds_Å": {"C2–H3": 1.09, "C2–H4": 1.09, "C2–H5": 1.1}, "bader_charge_e": -0.49, "bader_charges_e": {"C1": -0.47, "C2": -0.15, "H3": 0.04, "H4": 0.04, "H5": 0.04}, "work_function_eV": {"clean": 5.33, "with_it": 5.01}, "d_band_centre_of_the_bonded_atoms_when_clean_eV": -1.46, "moment_of_the_cell_μB": {"clean": 41.45, "with_it": 39.54}, "largest_move_of_a_slab_atom_Å": 0.24, "wavenumbers_cm-1": "300i 56i 103 360 399 540 555 691 778 1132 1369 1386 2908 3030 3088", "structure_Å": "C1 0.00 0.00 1.00; C2 1.47 -0.84 2.31; H3 0.66 -1.37 2.82; H4 1.67 0.14 2.76; H5 2.38 -1.45 2.30; Ni(s) -1.26 -0.79 0.05; Ni(s) 1.37 -0.79 0.22; Ni(s) 0.05 1.48 0.05"}}, "run_times": ["a search for a fragment's poses with the learned potential PET-MAD (69 atoms): 235 s on 16 vCPUs (Intel Xeon).", "a search for a step's saddles with the learned potential PET-MAD (69 atoms): 1,048 s on 16 vCPUs (AMD EPYC).", "rev-vdW-DF2 search for a saddle and its ends in our DFT code, with the learned potential PET-MAD choosing the steps (69 atoms): 1,192 s on 16 vCPUs (AMD EPYC).", "rev-vdW-DF2 relaxation of a slab in our DFT code (64 atoms): 78 s on 16 vCPUs (AMD EPYC).", "rev-vdW-DF2 single point on a slab in our DFT code, with a search for lower electronic states, 3 runs (64 to 69 atoms): 145 to 479 s each on 16 vCPUs (AMD EPYC, Intel Xeon).", "r²SCAN+rVV10 single point on a slab in our DFT code, with a search for lower electronic states, 2 runs (64 to 69 atoms): 550 to 938 s each on 16 vCPUs (Intel Xeon).", "optB88-vdW single point on a slab in our DFT code, with a search for lower electronic states, 2 runs (64 to 69 atoms): 158 to 198 s each on 16 vCPUs (AMD EPYC, Intel Xeon).", "RPBE single point on a slab in our DFT code, with a search for lower electronic states, 2 runs (64 to 69 atoms): 316 to 393 s each on 16 vCPUs (Intel Xeon).", "searches for saddles and their ends with a learned potential, and not DFT (69 atoms): 15 s on one shared H100.", "rev-vdW-DF2 force constants of an adsorbate by finite differences in our DFT code (69 atoms): 519 s on 16 vCPUs (AMD EPYC)."]}